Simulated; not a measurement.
{"formula": "Ca3PtIn5", "space_group": "P-62m", "property": "orbital make-up of the electronic states", "method": {"name": "r²SCAN, with Löwdin's projections of the states", "program": "our DFT code", "known_error": "In our tests on 61 crystals, our DFT code and VASP agreed within 0.05 eV on a centre and 1 point on a share nine times in ten, but another choice of orbitals often changes a share by 10 to 60% of itself, and typically moves a centre by 0.1 eV, or by 0.3 for an early metal's d and 0.7 for a metal's p."}, "notes": ["Our DFT code projects the states on free atoms' orbitals, made orthogonal by Löwdin's method, and our own script averages over energy, so counts and shares are approximate.", "A shell's centre is the mean energy of the middle 80% of its filled states, over all its element's atoms, and its marks are the means around their 10% and 90% points. Its count includes its share of the bonds, so a formally empty shell has one too.", "Energies are from the Fermi level, and states are counted down to −12 eV, or −17 for In 5s and In 5p. A shell may have gaps between its marks, so its centre is a mean and needn't be a level. Weight in a distant band can pull a mark far out, and the centre too.", "Densities of states are of both spins, and are converged to about 5%, except beside narrow peaks and in dips. Those at the Fermi level are averaged over about 0.1 eV, so beside a steep edge they take in its tail.", "The rest of the states lies in shells that aren't named, such as most elements' outer s, or in no orbital, as between the atoms. Most metals' empty p shells aren't projected on, so their neighbours' counts and shares take in part of that weight.", "The empty d shell of Ca is projected on for the shares, and not for the counts.", "The d shell of Ca is wide enough to take in part of the neighbours' states, so its weight at the Fermi level can be too high.", "These states are calculated without spin–orbit coupling, which would split In 5p and Pt 5d."], "values": {"filled_shells": {"Pt 5d": {"electrons_per_atom": 9.1, "centre_eV": -3.15, "lower_mark_eV": -4.4, "upper_mark_eV": -2.0}, "In 5s": {"electrons_per_atom": 1.3, "centre_eV": -5.56, "lower_mark_eV": -7.7, "upper_mark_eV": -2.0}, "In 5p": {"electrons_per_atom": 2.5, "centre_eV": -2.27, "lower_mark_eV": -6.0, "upper_mark_eV": -0.4}}, "states_at_the_fermi_level_per_eV_per_atom": 0.37, "mean_states_per_eV_per_atom_in_ranges_from_the_fermi_level": {"−1.5 to 0 eV": 0.53, "−0.3 to 0 eV": 0.48, "0 to 0.3 eV": 0.32, "0 to 1.5 eV": 0.38}, "shares_at_the_fermi_level_percent": {"In 5p": 58, "Ca 3d": 27, "In 5s": 5, "Pt 5d": 4, "the rest": 6}, "states_at_the_fermi_level_per_eV_per_atom_of_its_element": {"Ca 3d": 0.29, "Pt 5d": 0.13, "In 5s": 0.036, "In 5p": 0.38}}, "structure": {"cell": {"a": 7.974, "c": 4.111}, "sites": [["Ca", "3f", 0.3883, 0, 0], ["Pt", "1a", 0, 0, 0], ["In", "2d", "1/3", "2/3", 0.5], ["In", "3g", 0.7573, 0, 0.5]], "relaxed_in": "r²SCAN", "starting_structure": "a calculated one from the Alexandria database"}, "ground_state": {"method": "r²SCAN", "program": "our DFT code", "energy_above_hull_meV_per_atom": 44, "magnetic_order": "none"}, "notes_on_the_results": {"notes": ["Within 1.5 eV of the Fermi level the density of states, per eV and atom and averaged over about 0.1 eV, is highest (0.63) at −0.30 eV. Within 1.5 eV of the Fermi level it is lowest (0.23) at +0.70 eV."]}, "run_times": {"this_property": ["Our DFT code, r²SCAN single point with density of states, 2 runs (9 atoms, 225 k-points, 1,600-point k-mesh for the density of states): 25 to 27 s each on 16 vCPUs (AMD EPYC).", "Of these, the runs added for the analysis of the shells (methods run: r²SCAN) used 7.2 vCPU-minutes.", "Of these, the runs added for the analysis of the Fermi level (methods run: r²SCAN) used 6.7 vCPU-minutes.", "A calculation may also rest on runs that weren't added for it."]}}